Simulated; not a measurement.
{"formula": "TiPd8Ge2", "space_group": "C2/m", "property": "plasma frequency and Fermi velocity", "method": {"name": "r²SCAN", "program": "The DFT code and BoltzTraP2 26.3.1", "known_error": "In our tests on 28 metals, its plasma frequencies missed the measured ones by 13% in the median and were mostly too high, most of all in the magnets Fe and FeSn, at 1.7 and 2.6 times the measured."}, "notes": ["BoltzTraP2 interpolated the bands from 914 irreducible k-points. The sums over the Fermi surface are at 300 K, without spin–orbit coupling. The plasma frequency is Drude's, unscreened. All electrons are taken to have one mean free path λ, which isn't calculated. Correlations that make electrons heavier are left out."], "values": {"plasma_frequency_eV": 2.99, "rms_fermi_velocity_1e5_m_per_s": 3.88, "resistivity_times_mean_free_path_1e-16_ohm_m2": 23.5, "lowest_plasma_frequency_eV": 2.16, "highest_plasma_frequency_eV": 3.54, "resistivity_times_mean_free_path_along_best_axis_1e-16_ohm_m2": 17.6, "resistivity_times_mean_free_path_along_worst_axis_1e-16_ohm_m2": 42.8}, "structure": {"cell": {"a": 14.081, "b": 4.057, "c": 6.397, "beta": 115.03}, "sites": [["Ti", "2a", 0, 0, 0], ["Pd", "4i", 0.1028, 0, 0.4593], ["Pd", "4i", 0.1738, 0, 0.9376], ["Pd", "4i", 0.3349, 0, 0.7563], ["Pd", "4i", 0.4677, 0, 0.2462], ["Ge", "4i", 0.3094, 0, 0.33]], "relaxed_in": "r²SCAN", "starting_structure": "a calculated one from the Alexandria database"}, "ground_state": {"method": "r²SCAN", "program": "dft", "energy_above_hull_meV_per_atom": 52, "magnetic_order": "none"}, "notes_on_the_results": {"notes": ["The plasma frequency is 3.54 eV along b, 3.10 at 28° from the normal to the ab plane and 2.16 at 9° from [10−1], with a root mean square of 2.99. On their own k-mesh, these sums have 0.34 states per eV and atom at the Fermi level.", "The resistivity times λ is 17.6 × 10⁻¹⁶ Ω m² along b, 21.2 at 25° from the normal to the ab plane and 42.8 at 6° from [10−1], with a harmonic mean of 23.5."]}, "run_times": {"this_property": ["r²SCAN single point with band energies, 5 runs (11 atoms, 288 k-points): from 8 s (bands at 121 k-points) to 21 s (bands at 914 k-points) on 16 vCPUs (AMD EPYC), summing to 68 s.", "BoltzTraP2, band interpolation and Boltzmann transport, 3 runs (11 atoms, 6 bands): from 5 s (121 irreducible k-points) to 6 s (914 irreducible k-points) on 4 vCPUs (AMD EPYC), summing to 16 s.", "Together these used 19 vCPU-minutes."]}}